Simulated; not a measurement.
{"formula": "Ag2CdSiO4", "space_group": "I-4", "property": "phonon spectrum", "method": {"name": "harmonic phonons by finite displacements in r²SCAN", "program": "Our DFT code for the forces and phonopy 4.13 for the interpolation, with our own scripts for the force constants and sums", "known_error": "In our tests of r²SCAN, 11 of 136 crystals with a measured structure had an imaginary mode, and in 7 crystals whose lowest mode was at 20i to 73i cm⁻¹, VASP's lay within 9 cm⁻¹ of it."}, "notes": ["The force constants are from frozen waves at 4 distinct wavevectors, on a superlattice that is at least 10 Å across.", "The zone's boundary is listed only where a wave doubles the cell.", "The dispersion's lines are in the reciprocal axes of the conventional cell, and run from Γ up to the wave that doubles the primitive cell. A point with * is interpolated, which is least sure for the lowest branches, and can make a real mode imaginary. Without the LO–TO splitting, its longitudinal modes may be too low at ζ = 0, and any interpolated point is less sure.", "A negative frequency is an imaginary one.", "Wavevectors q are in the reciprocal axes of the conventional cell.", "The remaining notes are on the crystal's structure and ground state.", "r²SCAN puts Cu's and Ag's filled d levels too high, so such a compound's gap is typically 0.8 to 1.5 eV too narrow, and can close."], "caution": "Some of these results are doubtful; see the notes after them.", "values": {"has_imaginary_modes": true, "most_imaginary_frequency_cm-1": -91, "most_imaginary_at": "q = (0, 0, 1)", "highest_frequency_cm-1": 902, "optical_frequencies_at_gamma_cm-1": [35, 35, 47, 69, 76, 76, 136, 136, 171, 288, 288, 296, 394, 405, 444, 512, 512, 812, 849, 862, 862], "frequencies_at_zone_boundary_cm-1": {"q = (0, 0, 1)": [-91, -91, 4, 25, 25, 69, 69, 71, 92, 125, 125, 201, 237, 304, 304, 347, 427, 510, 510, 510, 811, 877, 877, 900], "q = (1/2, 1/2, 0)": [-83, -2, 17, 46, 52, 54, 63, 91, 105, 117, 159, 208, 227, 288, 320, 365, 430, 476, 505, 521, 814, 859, 876, 892], "q = (1/2, 0, 1/2)": [-52, -29, 29, 40, 52, 65, 70, 92, 108, 117, 141, 180, 256, 291, 311, 355, 433, 472, 510, 525, 813, 859, 872, 902]}, "dispersion_cm-1": {"(ζ, 0, 0)": {"ζ = 0": [0, 0, 0, 35, 35, 47, 69, 76, 76, 136, 136, 171, 288, 288, 296, 394, 405, 444, 512, 512, 812, 849, 862, 862], "ζ = 1/4*": [-18, 19, 30, 38, 45, 60, 74, 82, 87, 118, 131, 182, 269, 287, 307, 385, 418, 450, 507, 518, 811, 854, 865, 871], "ζ = 1/2*": [-66, 18, 24, 44, 47, 67, 77, 79, 99, 113, 135, 195, 256, 290, 327, 349, 425, 467, 505, 527, 811, 865, 872, 885], "ζ = 3/4*": [-87, -66, 15, 29, 38, 60, 73, 88, 93, 111, 130, 201, 268, 289, 307, 342, 426, 487, 508, 526, 811, 873, 877, 896], "ζ = 1": [-91, -91, 4, 25, 25, 69, 69, 71, 92, 125, 125, 201, 237, 304, 304, 347, 427, 510, 510, 510, 811, 877, 877, 900]}, "(ζ, ζ, 0)": {"ζ = 0": [0, 0, 0, 35, 35, 47, 69, 76, 76, 136, 136, 171, 288, 288, 296, 394, 405, 444, 512, 512, 812, 849, 862, 862], "ζ = 1/8*": [6, 21, 29, 31, 46, 56, 66, 74, 85, 127, 131, 178, 276, 289, 302, 390, 413, 447, 511, 513, 811, 852, 863, 868], "ζ = 1/4*": [-38, 20, 29, 37, 45, 61, 69, 91, 101, 117, 123, 191, 253, 290, 312, 381, 423, 458, 508, 517, 812, 856, 867, 878], "ζ = 3/8*": [-72, 10, 20, 44, 48, 63, 66, 89, 103, 118, 147, 202, 235, 289, 319, 370, 428, 471, 506, 520, 813, 859, 873, 888], "ζ = 1/2": [-83, -2, 17, 46, 52, 54, 63, 91, 105, 117, 159, 208, 227, 288, 320, 365, 430, 476, 505, 521, 814, 859, 876, 892]}, "(0, 0, ζ)": {"ζ = 0": [0, 0, 0, 35, 35, 47, 69, 76, 76, 136, 136, 171, 288, 288, 296, 394, 405, 444, 512, 512, 812, 849, 862, 862], "ζ = 1/4*": [12, 12, 30, 30, 39, 61, 66, 66, 87, 133, 133, 173, 291, 291, 300, 350, 427, 460, 512, 512, 810, 862, 866, 866], "ζ = 1/2*": [-49, -49, 27, 27, 37, 59, 59, 69, 117, 129, 129, 180, 296, 298, 298, 315, 434, 487, 511, 511, 809, 873, 873, 884], "ζ = 3/4*": [-81, -81, 24, 25, 25, 67, 67, 67, 109, 125, 125, 194, 254, 303, 303, 335, 432, 504, 510, 510, 810, 876, 876, 897], "ζ = 1": [-91, -91, 4, 25, 25, 69, 69, 71, 92, 125, 125, 201, 237, 304, 304, 347, 427, 510, 510, 510, 811, 877, 877, 900]}}, "density_of_states": {"bin_width_cm-1": 50, "percent_of_modes": [13, 16, 10, 4, 2, 7, 6, 2, 4, 4, 8, 0, 0, 0, 0, 0, 4, 12, 0], "percent_imaginary": 6.9}, "mean_frequency_cm-1": null, "zero_point_energy_meV_per_atom": null, "vibrational_entropy_J_per_K_mol_atoms": null, "isochoric_heat_capacity_J_per_K_mol_atoms": null}, "structure": {"cell": {"a": 5.837, "c": 6.243}, "sites": [["Ag", "2a", 0, 0, 0], ["Ag", "2c", 0, 0.5, 0.25], ["Cd", "2b", 0, 0, 0.5], ["Si", "2d", 0, 0.5, 0.75], ["O", "8g", 0.1512, 0.3277, 0.5978]], "relaxed_in": "r²SCAN", "starting_structure": "a calculated one from the Alexandria database"}, "ground_state": {"method": "r²SCAN", "program": "our DFT code", "energy_above_hull_meV_per_atom": 73, "magnetic_order": "none"}, "notes_on_the_results": {"notes": ["With so small a gap the electrons are smeared by 0.15 eV, as a metal's are, which can put some of them across it.", "The band gap in r²SCAN is too small for Born charges, so the LO–TO splitting is left out near Γ, and the top of each band of modes may be too low. So may the highest frequency, and any gap between the bands may be too wide or not be real.", "There are imaginary modes at 3 of the 4 wavevectors that were calculated. The lowest calculated mode is 91i cm⁻¹ at the zone-boundary point q = (0, 0, 1). It has 91% of its kinetic energy on O. O moves furthest. So the crystal would distort at 0 K, unless zero-point motion prevents it. Heat can make such a structure stable, which harmonic phonons can't show.", "The sums over the modes don't count as values, since they need every mode to be real. With every imaginary mode, which is 6.9% of all, taken as a real one of the same size, the sums over the zone give a mean frequency of 315 cm⁻¹, a zero-point energy of 58.5 meV per atom, and at 298 K an entropy of 31.7 and a heat capacity of 19.6 J/(K·mol of atoms). The lowest gap in the spectrum runs from 159 to 171 cm⁻¹."]}, "run_times": {"this_property": ["Our DFT code, r²SCAN single point (8 atoms, 864 k-points): 35 s on 4 vCPUs (AMD EPYC).", "Our DFT code, r²SCAN single point, 58 runs: from 18 s (8 atoms, 864 k-points) to 53 s (16 atoms, 432 k-points) on 16 vCPUs, summing to 34 min.", "phonopy, phonon spectrum and thermal properties from given force constants (8 atoms): 2 s on 4 vCPUs (Intel Xeon).", "phonopy, phonon density of states from given force constants (8 atoms): 1 s on 4 vCPUs (Intel Xeon).", "phonopy, phonon dispersion from given force constants (8 atoms): 1 s on 4 vCPUs (Intel Xeon).", "Together these used 9.1 vCPU-hours."]}}